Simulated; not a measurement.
{"formula": "Fr2NaVCl6", "space_group": "Fm-3m", "property": "relaxed structure and formation energy", "method": {"name": "r²SCAN+U+rVV10 (U = 1 eV on V)", "program": "dft", "known_error": "On oxides and halides with a U in our tests, it missed measured formation enthalpies by 0.03 eV per atom and volumes by 2% on average."}, "notes": ["DFT took every step of the relaxation. No distortion of lower symmetry was looked for, except any that an order of spins or orbitals brings, so the crystal may be unstable against one.", "The values with spin–orbit coupling rest on a further run, with no atom moved and the spins started along c. All the others leave it out.", "The hull is built from a list of measured and predicted phases of these elements, in the same method. Most of those were relaxed by a learned potential and then loosely by DFT, which in a few left the potential's cell as it was.", "The energies of the metals with a U, and of O₂, F₂ and Cl₂, each have a shift that is fitted to measured formation enthalpies.", "The formation energy is relative to bcc Fr (a calculated form, as the solid has never been made), bcc Na, V's fitted energy and Cl₂'s fitted energy.", "Our list of phases has no other structure of this formula, so none was compared.", "Nearly all the compounds of Fr from which the hull is built are copies of like elements' compounds, so a missing competing phase is likelier than usual.", "Francium has no stable isotope, so this crystal is radioactive.", "In our tests on five chlorides and bromides, the gap in r²SCAN with a U was up to 1.5 eV too narrow.", "r²SCAN+U+rVV10 can choose the wrong magnetic order, or give one to a crystal that really has none."], "caution": "Some of these results are doubtful; see the notes after them.", "structure": {"cell": {"a": 10.348}, "sites": [["Fr", "8c", 0.25, 0.25, 0.25], ["Na", "4a", 0, 0, 0], ["V", "4b", 0.5, 0.5, 0.5], ["Cl", "24e", 0.2677, 0, 0]], "relaxed_in": "r²SCAN+U+rVV10 (U = 1 eV on V)", "before_relaxation": {"source": "a guess, made by putting other elements into another crystal's structure, with its cell estimated from like compounds, by learned potentials and a fit to DFT's volumes", "space_group": "Fm-3m", "cell": {"a": 10.448}, "sites": [["Fr", "8c", 0.25, 0.25, 0.25], ["Na", "4a", 0, 0, 0], ["V", "4b", 0.5, 0.5, 0.5], ["Cl", "24e", 0.2682, 0, 0]]}}, "values": {"formation_energy_eV_per_atom": -1.994, "energy_above_hull_meV_per_atom": 0, "band_gap_eV": 1.54, "gap_is_direct": false, "least_direct_gap_eV": 1.62, "density_g_per_cm3": 4.39, "volume_Å3_per_atom": 27.71, "magnetic_order": "ferromagnetic", "kind_of_order_is_decided_in_this_method": false, "net_moment_μB_per_formula_unit": 2.0, "formation_energy_with_spin_orbit_eV_per_atom": -1.993, "band_gap_with_spin_orbit_eV": 1.54, "dimensions_of_bonding": 3, "is_polar": false, "nearest_neighbours_Å": {"V–Cl": 2.4, "Na–Cl": 2.77, "Fr–Cl": 3.66}, "neighbours": {"Fr": "12 Cl at 3.66 Å [FrCl₁₂ cuboctahedron]", "Na": "6 Cl at 2.77 Å [NaCl₆ octahedron]", "V": "6 Cl at 2.40 Å [VCl₆ octahedron]", "Cl": "1 V at 2.40 Å, 1 Na at 2.77 Å and 4 Fr at 3.66 Å"}, "lowest_mixture_of_other_formulas": [{"formula": "Fr3V2Cl9", "space_group": "P6_3/mmc", "share_of_atoms": 0.7, "formation_energy_eV_per_atom": -1.905, "structure_is_by_analogy": true}, {"formula": "NaCl", "space_group": "Fm-3m", "share_of_atoms": 0.2, "formation_energy_eV_per_atom": -2.091, "structure_is_from": "the Materials Project"}, {"formula": "FrCl", "space_group": "Pm-3m", "share_of_atoms": 0.1, "formation_energy_eV_per_atom": -2.21, "structure_is_by_analogy": true}], "energy_above_that_mixture_meV_per_atom": -21}, "notes_on_the_results": {"notes": ["Another state ties with parallel spins, which are shown by convention.", "Through its 6 Cl, Na shares corners with 6 V. Through its 6 Cl, V shares corners with 6 Na. That count leaves out Fr.", "The relaxed crystal is itself among the listed phases, one built by analogy with a form of Cs₂NaVCl₆.", "The magnetic order is undecided, since the lowest states are too close to rank with confidence. The spins lie 7.3 Å or more apart and hardly couple, so they would be paramagnetic at all but the lowest temperatures.", "The gap depends on the order: in r²SCAN+U+rVV10 and on the same k-points, another state, with opposed spins and no net moment, has a gap that is 0.08 eV wider.", "Occupations of the d shells' natural orbitals, out of 1 for each spin, with U = 1 eV on V: V, majority 0.99 × 2, 0.28 × 2, 0.14 and minority 0.22 × 2, 0.09, 0.07 × 2.", "The electrons with a U may settle in several states, and this is the lowest that a search found in this cell. The orbitals with a U have less symmetry than the starting structure, and the atoms were free to follow.", "The band gap is indirect, from X to Γ. Both edges of the gap belong to the majority spin. The least direct gap within one spin lies at X."]}, "run_times": {"relaxation_and_ground_state": ["r²SCAN+U+rVV10 single point, 9 runs (10 atoms): from 11 s (3×3×3 k-mesh, spin-polarised, light settings) to 63 s (4×4×4 k-mesh, spin-polarised, light settings) on 4 vCPUs, summing to 6.4 min.", "r²SCAN+U+rVV10 single point, 2 runs (20 atoms, 32 k-points, spin-polarised, light settings): 16 to 21 s each on 16 vCPUs (AMD EPYC).", "r²SCAN+U+rVV10 search for the lowest filling of the orbitals, 2 runs (10 atoms, 2×2×2 k-mesh, spin-polarised, light settings): 25 s to 2.0 min each on 4 vCPUs (Intel Xeon).", "r²SCAN+U+rVV10 relaxation (10 atoms, 3×3×3 k-mesh, spin-polarised, 5 steps): 69 s on 4 vCPUs (AMD EPYC).", "r²SCAN+U+rVV10 relaxation, 4 runs (spin-polarised): from 25 s (10 atoms, 50 k-points, 4 steps) to 73 s (20 atoms, 108 k-points, 2 steps) on 16 vCPUs (AMD EPYC), summing to 3.2 min.", "r²SCAN+U+rVV10 single point with band energies, 2 runs (10 atoms, 6×6×6 k-mesh, spin-polarised): 14 s (bands at 8 k-points) and 21 s (bands at 32 k-points) on 16 vCPUs (AMD EPYC).", "r²SCAN+U+rVV10 single point with band energies (10 atoms, 3×3×3 k-mesh, bands at 10 k-points, spin-polarised): 81 s on 4 vCPUs (Intel Xeon).", "r²SCAN+U+rVV10+SOC single point with band energies (10 atoms, 3×3×3 k-mesh, bands at 10 k-points): 40 s on 16 vCPUs (AMD EPYC).", "Together these used 2.1 vCPU-hours."]}}